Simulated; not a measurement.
{"formula": "LaNiO2", "space_group": "P4/mmm", "property": "the elastic constants, and the bulk, shear and Young's moduli, in a hybrid", "method": {"name": "small strains in a hybrid, starting from the crystal as relaxed in r²SCAN0", "program": "dft", "run_in": "r²SCAN0", "in_general": "The crystal is strained slightly along each independent direction, in the hybrid that relaxed it and its own magnetic order. Each cell's atoms are relaxed on a coarse k-mesh, and r²SCAN's change of stress on a fine one corrects for that, except in a magnetic or correlated insulator, or where a strain nearly closes r²SCAN's gap. The moduli are Hill's means at 0 K. The DFT code relaxes the crystal and each strained cell's atoms, and gives the stresses. Our own scripts combine them and fit the constants.", "caveats": ["Those differ slightly, which adds to the error of any difference between the runs, and can by itself fail a check."]}, "caution": "Some of these results are doubtful; see the notes after them.", "structure": {"cell": {"a": 3.961, "c": 3.344}, "sites": [["La", "1a", 0, 0, 0], ["Ni", "1d", 0.5, 0.5, 0.5], ["O", "2e", 0, 0.5, 0.5]], "relaxed_in": "r²SCAN0", "starting_structure": "a calculated one from the Materials Project"}, "values": {"bulk_modulus_in_GPa": 163, "shear_modulus_in_GPa": 88, "Young's_modulus_in_GPa": 225}, "notes_on_the_results": {"notes": ["The DFT code strained the relaxed crystal in r²SCAN0. Its largest moment is 1.39 μB. Its stresses are corrected for a coarse k-mesh by runs of r²SCAN. r²SCAN has next to no gap there, so a second coarse mesh checks that correction. With unscreened exchange a metal's shear constants may be further off.", "Elastic constants in GPa (atoms relaxed under strains of about 2%, x along a and y in the plane of a and b): C₁₁ = 350, C₁₂ = 141, C₁₃ = 66.0, C₃₃ = 259, C₄₄ = 62.6, C₆₆ = 109.", "A polycrystal, by Hill's mean: bulk modulus 163 GPa, shear modulus 88.5 GPa, Young's modulus 225 GPa, Poisson's ratio 0.27.", "With 250 k-points on the coarse mesh in place of 128, the bulk and shear moduli are 163 and 88.8 GPa, and single strains' stiffnesses move by up to 3%.", "Held at r²SCAN0's lattice and not its own, and with its atoms relaxed, r²SCAN gives a bulk modulus of 160 GPa and a shear modulus of 73.5 GPa."], "on_the_method": {"caveats": ["The DFT code strained the relaxed crystal in r²SCAN0. Its largest moment is 1.39 μB. Its stresses are corrected for a coarse k-mesh by runs of r²SCAN.", "r²SCAN has next to no gap there, so a second coarse mesh checks that correction. With unscreened exchange a metal's shear constants may be further off.", "With 250 k-points on the coarse mesh in place of 128, the bulk and shear moduli are 163 and 88.8 GPa, and single strains' stiffnesses move by up to 3%."]}}, "run_times": {"this_calculation": ["r²SCAN relaxation in a fixed cell for the elastic constants, 10 runs (8 atoms, 2,880 k-points, spin-polarised, 1 step): 43 s to 3.3 min each on 16 vCPUs, summing to 20 min.", "r²SCAN0 relaxation in a fixed cell for the elastic constants, 5 runs (8 atoms, 128 k-points, spin-polarised, 1 step): 2.5 to 4.7 min each on 16 vCPUs, summing to 18 min.", "r²SCAN single point for the elastic constants, 18 runs (8 atoms, spin-polarised): from 9 s (128 k-points) to 27 s (250 k-points) on 4 vCPUs (Intel Xeon), summing to 5.8 min.", "r²SCAN single point for the elastic constants, 10 runs (8 atoms, 2,880 k-points, spin-polarised): 22 s to 2.5 min each on 16 vCPUs, summing to 15 min.", "r²SCAN0 single point for the elastic constants, 4 runs (8 atoms, 250 k-points, spin-polarised): 3.5 to 9.6 min each on 16 vCPUs, summing to 26 min.", "Together these used 21 vCPU-hours."]}}